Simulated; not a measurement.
{"formula": "C16H26B2N2O8", "space_group": "P1", "property": "refractive index and optical absorption", "method": {"name": "r²SCAN+rVV10 by independent particles, moved to HSE06's gap, without excitons, local fields, phonons or spin–orbit coupling", "program": "dft", "known_error": "In our tests on three crystals of molecules or rare-gas atoms the refractive index was 6 to 9% too high, partly because their relaxed cells are denser than the measured ones."}, "notes": ["Local fields, which are strong in a molecule or a molecular ion, would lower the index most along its bonds, and can halve the birefringence, though they hardly changed a carbonate's.", "The onsets rest on HSE06's gap, which is too narrow in such crystals, and leave out excitons, which lower a real edge and so take back much of that error, or reverse it. In our two tests, that gap lay 0.3 and 0.4 eV above the measured edge of absorption.", "Coordinates of k are in the reciprocal axes of the conventional cell.", "The remaining notes are on the crystal's structure and ground state.", "In a crystal of molecules, the gap in r²SCAN+rVV10 was typically 35 to 45% narrower than by G₀W₀ in our tests."], "values": {"refractive_index_at_long_wavelengths": 1.65, "electronic_permittivity": 2.74, "refractive_index_at_589_nm": 1.68, "refractive_index_at_589_nm_by_polarisation": {"at 20° from b": 1.56, "at 41° from c": 1.72, "at 48° from a": 1.75}, "birefringence_at_long_wavelengths": 0.174, "birefringence_at_589_nm": 0.195, "abbe_number": 36, "onset_of_direct_absorption_at_1_per_μm_eV": 5.21, "onset_above_band_gap_eV": 0.0, "onset_of_direct_absorption_at_10_per_μm_eV": 5.22, "direct_absorption_at_589_nm_per_μm": 0, "efficiency_of_an_ideal_solar_cell_0.5_μm_thick_by_direct_absorption_percent": 0.0}, "structure": {"cell": {"a": 6.709, "b": 7.265, "c": 9.819, "alpha": 81.24, "beta": 71.98, "gamma": 82.06}, "sites": [["C", "1a", 0, 0, 0], ["C", "1a", 0.0092, 0.2706, 0.4294], ["C", "1a", 0.0443, 0.8957, 0.1214], ["C", "1a", 0.1597, 0.0687, 0.8831], ["C", "1a", 0.1795, 0.589, 0.8274], ["C", "1a", 0.1835, 0.3794, 0.3241], ["C", "1a", 0.1857, 0.727, 0.6912], ["C", "1a", 0.2229, 0.3605, 0.1644], ["C", "1a", 0.2555, 0.8639, 0.1203], ["C", "1a", 0.3716, 0.0281, 0.8785], ["C", "1a", 0.3871, 0.6982, 0.5691], ["C", "1a", 0.4159, 0.9243, 0], ["C", "1a", 0.4608, 0.3681, 0.1004], ["C", "1a", 0.5459, 0.2551, 0.2176], ["C", "1a", 0.9038, 0.5288, 0.7405], ["C", "1a", 0.9533, 0.5353, 0.8805], ["H", "1a", 0.0296, 0.6995, 0.5414], ["H", "1a", 0.1214, 0.1498, 0.7905], ["H", "1a", 0.1454, 0.5257, 0.3435], ["H", "1a", 0.1312, 0.4725, 0.1166], ["H", "1a", 0.1702, 0.8711, 0.7139], ["H", "1a", 0.178, 0.2267, 0.1516], ["H", "1a", 0.2234, 0.6546, 0.9052], ["H", "1a", 0.29, 0.4656, 0.7992], ["H", "1a", 0.2942, 0.7895, 0.2149], ["H", "1a", 0.3647, 0.211, 0.4395], ["H", "1a", 0.4382, 0.4253, 0.3881], ["H", "1a", 0.5013, 0.5125, 0.0828], ["H", "1a", 0.5237, 0.3079, -0.0014], ["H", "1a", 0.5777, 0.8912, 0.0016], ["H", "1a", 0.5388, 0.1057, 0.2194], ["H", "1a", 0.5756, 0.7343, 0.3104], ["H", "1a", 0.6297, 0.2465, 0.5519], ["H", "1a", 0.7028, 0.2807, 0.2158], ["H", "1a", 0.7379, 0.5366, 0.7472], ["H", "1a", 0.7598, 0.741, 0.4612], ["H", "1a", 0.866, 0.0902, 0.6535], ["H", "1a", 0.8472, 0.6428, 0.9413], ["H", "1a", 0.8385, 0.0269, 0.9964], ["H", "1a", 0.883, 0.8146, 0.6784], ["H", "1a", 0.938, 0.4015, 0.9485], ["H", "1a", 0.9898, 0.4083, 0.6866], ["B", "1a", 0.5522, 0.0944, 0.7417], ["B", "1a", 0.8639, 0.8147, 0.2517], ["O", "1a", 0.0609, 0.1535, 0.5247], ["O", "1a", 0.3728, 0.6556, 0.4525], ["O", "1a", 0.5025, 0.2121, 0.6324], ["O", "1a", 0.5515, 0.722, 0.5957], ["O", "1a", 0.6828, 0.7874, 0.2249], ["O", "1a", 0.7564, 0.0352, 0.7401], ["O", "1a", 0.8294, 0.3119, 0.4145], ["O", "1a", 0.8926, 0.7749, 0.385], ["N", "1a", 0.391, 0.3153, 0.354], ["N", "1a", 0.9932, 0.7013, 0.6511]], "relaxed_in": "r²SCAN+rVV10", "starting_structure": "a measured one from the Crystallography Open Database"}, "ground_state": {"method": "r²SCAN+rVV10", "program": "dft", "energy_above_hull_meV_per_atom": 142, "magnetic_order": "none"}, "notes_on_the_results": {"notes": ["Every transition is moved up by 0.83 eV, which makes the least direct gap 5.21 eV, as in HSE06. That is also its band gap.", "The transition across r²SCAN+rVV10's least direct gap, at the zone-boundary point k = (0, 0.5, 0.5), is weak: its Kane energy 2|p|²/m is 0.97 eV, as a mean over polarisations. The first transition at that point whose mean Kane energy is 1 eV or more lies 0.15 eV higher. But absorption is strong just above that gap, so the transition across the least direct gap doesn't describe the edge.", "Some polarisation reaches 1 per μm at 5.21 eV, and at 5.39 eV all of them do, a spread of 0.19 eV. The first polarisation lies at 33° from a and the last at 23° from b, 88° apart.", "Up to 12 eV, the mean ε₂, smoothed by 0.1 eV, has peaks of 3.5 at 5.3 eV, 2.7 at 6.1 eV, 2.2 at 7.7 eV and 2.0 at 9.4 eV.", "The remaining notes are on the crystal's structure and ground state.", "Its volume ends 7% smaller than in the measured structure from which it began. The calculation leaves out thermal and zero-point expansion."]}, "run_times": {"this_property": ["HSE06 single point with band energies (54 atoms, 12 k-points, bands at 4 k-points): 24 s on 16 vCPUs (AMD EPYC).", "r²SCAN+rVV10 single point with independent-particle optics (54 atoms, 45 k-points, 195 bands, k·p interpolation between the k-points): 46 s on 16 vCPUs (AMD EPYC).", "r²SCAN+rVV10 single point with independent-particle optics (54 atoms, 45 k-points, 1 k-point for the optics, 77 empty bands): 34 s on 16 vCPUs (AMD EPYC).", "Together these used 28 vCPU-minutes."]}}